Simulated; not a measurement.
{"formula": "Pt3Cu2Al", "space_group": "Cmmm", "property": "relaxed structure and formation energy", "method": {"name": "r²SCAN", "program": "our DFT code", "known_error": "On alloys and other crystals with few anions or none in our tests, it missed measured formation enthalpies by 0.05 eV per atom and volumes by 1.5% on average. Its competing phases and elements may have used any of our builds. Put on one zero, their energies agreed within 0.13 meV per atom in nine of ten, but about one magnetic run in fifty ended in another state."}, "notes": ["A learned potential took the relaxation's first steps, and DFT finished it. No distortion of lower symmetry was looked for, except any that an order of spins or orbitals brings, so the crystal may be unstable against one.", "The values with spin–orbit coupling rest on a further run, with no atom moved. All the others leave it out. In our tests on six compounds, our DFT code and VASP differed by 0.01 eV per atom on average in the coupling's effect on the formation energy.", "The hull is built from a list of measured and predicted phases of these elements, in the same method. Most of those were relaxed by a learned potential and then loosely by DFT, which in a few left the potential's cell as it was.", "In our tests the cohesive energies of 22 transition metals missed by 0.4 eV per atom on average, and a compound carries its elements' errors in proportion.", "The states at the Fermi level are averaged over about 0.1 eV.", "A label such as Pt1 counts that element's sites, in the structure's order.", "The formation energy is relative to fcc Pt, fcc Cu and fcc Al.", "Our list of phases has no other structure of this formula, so none was compared."], "values": {"formation_energy_eV_per_atom": -0.573, "energy_above_hull_meV_per_atom": 0, "cohesive_energy_eV_per_atom": 5.31, "band_gap_eV": 0.0, "states_at_fermi_level_per_eV_per_atom": 0.31, "unenhanced_sommerfeld_coefficient_mJ_per_K2_per_mol_of_atoms": 0.73, "density_g_per_cm3": 14.98, "volume_Å3_per_atom": 13.66, "magnetic_order": "none", "formation_energy_with_spin_orbit_eV_per_atom": -0.548, "band_gap_with_spin_orbit_eV": 0.0, "states_at_fermi_level_with_spin_orbit_per_eV_per_atom": 0.31, "dimensions_of_bonding": 3, "is_polar": false, "nearest_neighbours_Å": {"Pt–Al": 2.58, "Pt–Cu": 2.6}, "neighbours": {"Pt1": "2 Al at 2.58 Å, 6 Cu (2 at 2.62, 2 at 2.64 and 2 at 2.65 Å) and 4 Pt at 2.83 Å [cuboctahedron]", "Pt2": "3 Al (2 at 2.59 and 1 at 2.65 Å), 5 Cu at 2.60 to 2.69 Å and 4 Pt (2 at 2.80 and 2 at 2.83 Å) [cuboctahedron]", "Cu1": "8 Pt (4 at 2.62 and 4 at 2.69 Å) and 4 Cu at 2.84 Å [cuboctahedron]", "Cu2": "8 Pt (4 at 2.60 and 4 at 2.65 Å) and 4 Al at 2.75 Å [cuboctahedron]", "Cu3": "8 Pt (4 at 2.64 and 4 at 2.67 Å) and 4 Cu (2 at 2.77 and 2 at 2.84 Å) [cuboctahedron]", "Al": "8 Pt (2 at 2.58, 4 at 2.59 and 2 at 2.65 Å), 2 Cu at 2.75 Å and 2 Al at 2.95 Å [cuboctahedron]"}, "lowest_mixture_of_other_formulas": [{"formula": "Pt4Cu3Al", "space_group": "I4/mmm", "share_of_atoms": 0.667, "formation_energy_eV_per_atom": -0.48, "structure_is_from": "Alexandria"}, {"formula": "Pt2CuAl", "space_group": "I4/mmm", "share_of_atoms": 0.333, "formation_energy_eV_per_atom": -0.758, "structure_is_from": "Alexandria"}], "energy_above_that_mixture_meV_per_atom": 0}, "structure": {"cell": {"a": 3.984, "b": 11.954, "c": 6.882}, "sites": [["Pt", "4k", 0, 0, 0.2466], ["Pt", "8n", 0, 0.3321, 0.2593], ["Cu", "2b", 0.5, 0, 0], ["Cu", "2c", 0.5, 0, 0.5], ["Cu", "4i", 0, 0.1695, 0], ["Al", "4j", 0, 0.1591, 0.5]], "relaxed_in": "r²SCAN", "before_relaxation": {"source": "a calculated one from the Alexandria database", "space_group": "Cmmm", "cell": {"a": 4.023, "b": 12.085, "c": 6.946}, "sites": [["Pt", "4k", 0, 0, 0.2466], ["Pt", "8n", 0, 0.3322, 0.2604], ["Cu", "2b", 0.5, 0, 0], ["Cu", "2c", 0.5, 0, 0.5], ["Cu", "4i", 0, 0.17, 0], ["Al", "4j", 0, 0.159, 0.5]]}}, "notes_on_the_results": {"notes": ["The relaxed crystal is itself among the listed phases, one from Alexandria.", "No lower state came from starting with parallel spins."]}, "run_times": {"relaxation_and_ground_state": ["The learned potential PET-MAD, first guess at the structure, which DFT may not use (12 atoms): 8 s on 4 vCPUs (AMD EPYC).", "Our DFT code, r²SCAN single point, 5 runs (12 atoms): from 16 s (225 k-points, light settings) to 38 s (540 k-points) on 4 vCPUs (Intel Xeon), summing to 2.3 min.", "Our DFT code, r²SCAN relaxation, 2 runs (12 atoms): 21 s (540 k-points, 4 steps) and 24 s (240 k-points, 6 steps) on 16 vCPUs (Intel Xeon).", "Our DFT code, r²SCAN single point with band energies (12 atoms, 300 k-points, bands at 244 k-points): 20 s on 16 vCPUs (Intel Xeon).", "Our DFT code, r²SCAN single point with density of states (12 atoms, 144 k-points, 1,152-point k-mesh for the density of states): 22 s on 16 vCPUs (Intel Xeon).", "Our DFT code, r²SCAN+SOC single point with density of states (12 atoms, 144 k-points, 1,152-point k-mesh for the density of states): 78 s on 16 vCPUs (Intel Xeon).", "Together these used 54 vCPU-minutes."]}}